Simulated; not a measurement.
{"subject": "Segregation of Ta in place of Rh to the Σ5 (310)[001] symmetric tilt boundary of RhAl (CsCl type)", "series": ["Guests in place of Rh at the Σ5 (310)[001] symmetric tilt boundary of RhAl (CsCl type), in which the guest changes", "Ta in place of Rh at the grain boundaries of RhAl (CsCl type), in which the boundary changes"], "method": "Plane-wave PAW r²SCAN, at a cutoff of 450 eV, with no spin–orbit coupling, zero-point energy or entropy. The periodic cell has 156 sites and one guest for every 0.84 nm² of the boundary, 8.9 Å from its images. Its size is fixed, and its second boundary, whose atoms are held, is 12.7 Å away. The learned potential PET-MAD proposed forms at the boundary from 34 starts. r²SCAN relaxed 4 of those forms, mostly the likeliest to be lowest. The perfect crystal, in a cell of 128 sites, was searched likewise. Throughout, the perfect crystal included, the guest replaces one Rh atom. It may prefer another sort of site, which isn't compared here. A guest beside a vacancy wasn't tried, and a large one may lie lower there. Relaxations ran to 0.015 eV/Å, looser than the program's default, on 5 k-points with a Gaussian smearing of 0.25 eV. Each energy is a single point on 27 k-points, at a smearing of 0.15 eV, with a search for lower electronic states, extrapolated to no smearing. In those the program solves a few k-points and interpolates to the rest, which isn't its default, and the search's trials take a coarser mesh. The other cells' meshes are about as dense. The other methods are such single points on r²SCAN's lowest structures, scaled to their own volume of RhAl: PBEsol (360 eV, lengths × 0.9977) and RPBE (360 eV, lengths × 1.0142). Neighbours are an element's atoms up to 1.25 times as far as its nearest. A Bader charge is left out where the program warned that the basins are ill-defined. A segregation energy is a form's energy less that of the guest's lowest form in the perfect crystal, so a negative one means that the boundary binds it. Whether the guest would dissolve or precipitate isn't tested.", "known_errors": "In our tests on 6 cases in conducting compounds, twice the area moved the lowest segregation energy by 0.03 eV on average (3% of the mean size, and at most 0.05 eV), and the change in the work of separation by 0.02 eV on average (2% of the mean size, and at most 0.03 eV). Harder searches on other potentials found a form over 0.05 eV lower, in the bulk or at the boundary, in 1 of 20 random cases, and on the faces in 1 of 20. The wider cells were of NiAl, RuAl and TiN, the searches were in those, ZrN and TaN, and neither had a silicide or an antisite.", "lab_check": "Too few measurements could be compared to pass or fail our segregation energies in conducting compounds. Against the only one, a loosely measured free energy in NiAl, r²SCAN bound the guest too strongly, by 438% of the measured size.", "clean_boundary": {"method": "r²SCAN", "crystal": "CsCl type", "sigma": 5, "disorientation_deg": 36.87, "energy_J_m2": 1.503, "excess_volume_A": 0.47, "work_of_separation_J_m2": 3.5, "roomiest_hole_radius_A": 2.24, "roomiest_hole_radius_in_the_bulk_A": 1.67, "repeat_in_coincidence_cells": 1, "found_by": "A search of 1,000 trials on interatomic potentials, ranked by the learned PET-MAD, varied the grains' slide, the boundary's number of atoms and its repeat, at the crystal's composition. r²SCAN relaxed the lowest candidates, and this is the lowest of those that ended soundly, or the simplest that ties with it."}, "in_the_perfect_crystal": [{"form": "in place of Rh", "r²SCAN": {"site_without_the_guest": {"neighbours": "8 Al at a mean 2.58 Å and 6 Rh at a mean 2.98 Å", "Voronoi_volume_A3": 13.2}, "guest_to_neighbours_A": {"Al": [2.65, 2.65, 2.65, 2.65, 2.65, 2.65, 2.66, 2.66], "Rh": [2.99, 2.99, 3.0, 3.0, 3.0, 3.0]}, "guest_Voronoi_volume_A3": 14.1, "largest_move_of_the_host_A": 0.08, "guest_Bader_charge_e": -0.77, "guest_Hirshfeld_moment_muB": 1.16}, "PBEsol": {"guest_Hirshfeld_moment_muB": 0.0}, "RPBE": {"guest_Hirshfeld_moment_muB": 0.61}}], "at_the_boundary": [{"form": "in place of Rh, on the plane (the roomiest site)", "such_places_per_nm2": 3.56, "r²SCAN": {"site_without_the_guest": {"neighbours": "8 Al at a mean 2.66 Å and 6 Rh at a mean 3.14 Å", "Voronoi_volume_A3": 15.0}, "guest_off_that_site_A": 0.46, "guest_to_neighbours_A": {"Al": [2.72, 2.73, 2.73, 2.73, 2.9, 2.9, 2.9, 2.91], "Rh": [2.79, 2.79, 3.0, 3.0, 3.33, 3.33]}, "guest_Voronoi_volume_A3": 16.4, "largest_move_of_the_host_A": 0.21, "guest_Hirshfeld_moment_muB": 0.29, "segregation_energy_eV": -1.99}, "PBEsol": {"guest_Hirshfeld_moment_muB": 0.0}, "RPBE": {"guest_Hirshfeld_moment_muB": 0.0}}, {"form": "in place of Rh, 1.3 Å from the plane", "such_places_per_nm2": 7.13, "r²SCAN": {"site_without_the_guest": {"neighbours": "6 Al at a mean 2.56 Å and 5 Rh at a mean 2.87 Å", "Voronoi_volume_A3": 14.3}, "guest_off_that_site_A": 0.33, "guest_to_neighbours_A": {"Rh": [2.36, 2.87, 2.88], "Al": [2.72, 2.72, 2.81, 2.81, 2.84, 2.85]}, "guest_Voronoi_volume_A3": 16.2, "largest_move_of_the_host_A": 0.22, "guest_Bader_charge_e": 0.76, "guest_Hirshfeld_moment_muB": 0.0, "segregation_energy_eV": -1.46}}, {"form": "in place of Rh, 2.1 Å from the plane", "such_places_per_nm2": 7.13, "r²SCAN": {"site_without_the_guest": {"neighbours": "8 Al at a mean 2.61 Å and 5 Rh at a mean 2.98 Å", "Voronoi_volume_A3": 13.9}, "guest_to_neighbours_A": {"Rh": [2.53, 2.99, 2.99], "Al": [2.71, 2.71, 2.75, 2.75, 2.76, 2.76, 2.81, 2.81]}, "guest_Voronoi_volume_A3": 15.7, "largest_move_of_the_host_A": 0.26, "guest_Bader_charge_e": 0.04, "guest_Hirshfeld_moment_muB": 0.0, "segregation_energy_eV": -0.66}}, {"form": "in place of Rh, 3.1 Å from the plane (the tightest site)", "such_places_per_nm2": 7.13, "r²SCAN": {"site_without_the_guest": {"neighbours": "8 Al at a mean 2.58 Å and 6 Rh at a mean 3.01 Å", "Voronoi_volume_A3": 13.3}, "guest_to_neighbours_A": {"Rh": [2.57, 2.99, 2.99, 3.05], "Al": [2.63, 2.63, 2.67, 2.67, 2.71, 2.71, 2.81, 2.81]}, "guest_Voronoi_volume_A3": 14.5, "largest_move_of_the_host_A": 0.3, "guest_Hirshfeld_moment_muB": 0.0, "segregation_energy_eV": -0.15}}], "lowest_form": {"segregation_energy_eV": {"r²SCAN": -1.99, "PBEsol": -1.95, "RPBE": -1.79}, "agreement": "The methods agree on the sign. In r²SCAN, PBEsol and RPBE the boundary binds the guest. They span 0.20 eV, or 10% of the largest."}, "cohesion": {"method": "The cell is parted at a weak cut, though not the weakest, by 13 Å of vacuum, with a dipole correction, and relaxed. The change in the work of separation is the guest's energy on the faces less that in its lowest form at the boundary (Rice and Wang's measure), so a positive one strengthens it and a negative one embrittles it. This is ideal brittle parting, with no plasticity, and it matters only as far as the guest gathers there. r²SCAN relaxed 4 of the potential's forms on the faces.", "lab_check": "Too few measurements could be compared to pass or fail our changes to cohesion in conducting compounds. r²SCAN had the right sign for 0 of 2 guests that mechanical tests find to strengthen NiAl's boundaries, or for 2 of 2 with the guest left where the cut finds it. No other compound was checked.", "with_the_guest_in_its_lowest_form_on_or_just_under_either_face": {"form": "in place of Rh, 1.5 Å beneath the outermost plane of a face that ends in Al, though open to the vacuum", "r²SCAN": {"site_without_the_guest": {"neighbours": "6 Al at a mean 2.52 Å and 5 Rh at a mean 2.98 Å"}, "guest_off_that_site_A": 0.5, "guest_to_neighbours_A": {"Rh": [2.56, 2.89, 2.89], "Al": [2.72, 2.72, 2.75, 2.75, 2.98, 2.98]}, "largest_move_of_the_host_A": 0.21, "guest_Bader_charge_e": 0.63, "guest_Hirshfeld_moment_muB": 0.0, "change_in_work_function_eV": -0.03, "segregation_energy_eV": -1.42}, "PBEsol": {"guest_Hirshfeld_moment_muB": 0.0}, "RPBE": {"guest_Hirshfeld_moment_muB": 0.0}, "change_in_work_of_separation_eV_per_guest": {"r²SCAN": 0.57, "PBEsol": 0.5, "RPBE": 0.59}, "at_this_coverage": {"r²SCAN": {"J_m2": 0.11, "percent_of_the_clean_work": 3.1}}, "agreement": "The methods agree on the sign. In r²SCAN, PBEsol and RPBE it raises the work of this parting, which may not be the easiest. They span 0.09 eV, or 15% of the largest."}, "with_the_guest_left_where_that_cut_finds_it": {"form": "0.8 Å beneath the outermost plane of a face that ends in Al, though open to the vacuum, with one Rh site left empty on the other face", "r²SCAN": {"site_without_the_guest": {"neighbours": "6 Al at a mean 2.50 Å and 4 Rh at a mean 2.96 Å"}, "guest_to_neighbours_A": {"Rh": [2.48, 2.48, 2.48, 2.48], "Al": [2.96, 2.98, 3.12]}, "largest_move_of_the_host_A": 0.13, "guest_Bader_charge_e": 1.14, "guest_Hirshfeld_moment_muB": 0.0, "change_in_work_function_eV": -0.46, "segregation_energy_eV": -1.18}, "PBEsol": {"guest_Hirshfeld_moment_muB": 0.0}, "RPBE": {"guest_Hirshfeld_moment_muB": 0.0}, "change_in_work_of_separation_eV_per_guest": {"r²SCAN": 0.81, "PBEsol": 0.68, "RPBE": 0.88}, "at_this_coverage": {"r²SCAN": {"J_m2": 0.15, "percent_of_the_clean_work": 4.4}}, "agreement": "The methods agree on the sign. In r²SCAN, PBEsol and RPBE it raises the work of this parting, which isn't the easiest. They span 0.20 eV, or 23% of the largest."}}, "structure": {"about": "The lowest form at the boundary, relaxed in r²SCAN, in Å, from the guest outwards. The boundary is normal to z.", "cell": [[8.936, 0.0, 0.0], [0.0, 9.419, 0.0], [0.0, 0.0, 25.427]], "atoms": "Ta 0.00 0.00 0.00; Al 1.57 0.65 -2.13; Al -1.57 0.65 2.13; Al 1.57 0.65 2.13; Al -1.57 0.65 -2.13; Rh 0.00 2.46 -1.32; Rh 0.00 2.46 1.32; Al 1.46 -2.15 -1.30; Al 1.46 -2.15 1.30; Al -1.46 -2.15 1.30; Al -1.46 -2.15 -1.30; Rh 2.97 -0.45 0.00; Rh -2.97 -0.45 0.00; Rh 0.00 -1.21 3.10; Rh 0.00 -1.21 -3.10; Rh -2.97 2.56 1.29; Rh 2.98 2.56 1.29; Rh 2.97 2.56 -1.29; Rh -2.98 2.56 -1.29; Rh 0.00 1.56 -4.07; Rh 0.00 1.56 4.07; Rh 2.99 -1.24 -3.09; Rh -2.99 -1.24 3.09; Rh 2.99 -1.24 3.09; Rh -2.99 -1.24 -3.09; Rh 0.00 -4.07 2.08; Rh 0.00 -4.07 -2.08; Al -1.43 4.35 0.00; Al 1.43 4.36 0.00; Al 1.48 3.46 3.05; Al -1.49 3.46 3.06; Al 1.48 3.46 -3.06; Al -1.49 3.46 -3.06; Al 4.47 0.64 -1.93; Al -4.47 0.64 1.93; Al 4.46 -2.17 -1.30; Al 4.47 -2.17 1.30; Al 1.49 -0.32 4.98; Al -1.49 -0.32 4.98; Al 1.49 -0.32 -4.98; Al -1.50 -0.32 -4.98; Rh 2.99 1.55 -4.06; Rh 2.99 1.55 4.06; Rh -2.99 1.55 4.06; Rh -2.99 1.55 -4.06; Al 1.49 -3.17 3.97; Al -1.49 -3.17 3.97; Al 1.48 -3.17 -3.97; Al -1.49 -3.17 -3.97; Rh 2.97 -4.07 -2.07; Rh -2.97 -4.07 2.07; Rh 2.97 -4.07 2.07; Rh -2.98 -4.07 -2.07; Al 4.47 4.39 0.00; Rh 0.00 -2.22 5.88; Rh 0.00 -2.22 -5.88; Al 4.47 3.45 3.05; Al 4.47 3.45 -3.05; Al 1.49 2.48 5.90; Al -1.49 2.48 5.90; Al 1.49 2.48 -5.90; Al -1.49 2.48 -5.90; Rh 0.00 4.38 4.97; Rh 0.00 4.38 -4.97; Al 4.47 -0.32 -4.97; Al 4.47 -0.32 4.97; Al 4.47 -3.19 -3.97; Al 4.47 -3.19 3.97; Rh 0.00 0.59 6.87; Rh 0.00 0.59 -6.87; Rh 2.98 -2.23 5.88; Rh -2.98 -2.23 5.88; Rh 2.98 -2.23 -5.88; Rh -2.98 -2.23 -5.88; Rh 2.98 4.37 -4.97; Rh 2.98 4.37 4.96; Rh -2.98 4.37 4.96; Rh -2.98 4.37 -4.97; Rh 2.98 0.59 6.87; Rh 2.98 0.59 -6.87; Rh -2.98 0.59 6.87; Rh -2.98 0.59 -6.87; Al 4.47 2.49 5.91; Al 4.47 2.49 -5.91; Al 1.49 -1.32 7.77; Al -1.49 -1.32 7.77; Al 1.49 -1.32 -7.78; Al -1.49 -1.32 -7.78; Al 1.49 -4.10 6.85; Al -1.49 -4.11 6.85; Al 1.49 -4.11 -6.85; Al -1.49 -4.11 -6.85; Rh 0.00 3.41 7.77; Rh 0.00 3.41 -7.77; Rh 2.98 3.41 7.77; Rh -2.98 3.41 7.77; Rh 2.98 3.41 -7.78; Rh -2.98 3.41 -7.77; Al 1.49 1.54 8.75; Al -1.49 1.54 8.75; Al 1.49 1.54 -8.76; Al -1.49 1.54 -8.76; Al 4.47 -1.32 7.77; Al 4.47 -1.32 -7.77; Al 4.47 -4.11 6.85; Al 4.47 -4.11 -6.85; Rh 0.00 -3.17 8.70; Rh 0.00 -3.17 -8.70; Rh 0.00 -0.42 9.66; Rh 0.00 -0.42 -9.66; Rh 2.98 -3.17 8.70; Rh -2.98 -3.17 8.70; Rh 2.98 -3.17 -8.70; Rh -2.98 -3.17 -8.70; Al 4.47 1.54 8.76; Al 4.47 1.54 -8.76; Rh 2.98 -0.42 9.66; Rh -2.98 -0.42 9.66; Rh 2.98 -0.42 -9.66; Rh -2.98 -0.42 -9.66; Al 1.49 4.35 9.66; Al -1.49 4.35 9.66; Al 1.49 4.34 -9.67; Al -1.49 4.34 -9.67; Rh 0.00 2.44 10.64; Rh 0.00 2.44 -10.64; Al 1.49 -2.28 10.78; Al -1.49 -2.28 10.78; Al 1.49 -2.28 -10.78; Al -1.49 -2.28 -10.78; Rh 2.98 2.44 10.64; Rh -2.98 2.44 10.64; Rh 2.98 2.44 -10.64; Rh -2.98 2.44 -10.64; Al 4.47 4.34 9.66; Al 4.47 4.34 -9.67; Al 1.49 0.55 11.41; Al -1.49 0.55 11.41; Al 1.49 0.55 -11.41; Al -1.49 0.55 -11.41; Al 4.47 -2.28 10.78; Al 4.47 -2.28 -10.78; Rh 0.00 -4.20 11.42; Rh 0.00 -4.20 -11.42; Al 4.47 0.55 11.41; Al 4.47 0.55 -11.41; Rh 2.98 -4.20 11.42; Rh -2.98 -4.20 11.42; Rh 2.98 -4.20 -11.42; Rh -2.98 -4.20 -11.42; Rh 0.00 -1.16 12.71; Rh 2.98 -1.16 12.71; Rh -2.98 -1.16 12.71; Al 1.49 3.40 12.71; Al -1.49 3.40 12.71; Al 4.47 3.40 12.71"}, "run_times": ["relaxations with the learned potential PET-MAD, which propose the guest's sites, 3 runs (128 to 156 atoms): 52 to 199 s each on 16 vCPUs (AMD EPYC, Intel Xeon).", "r²SCAN relaxation, 9 runs (128 to 156 atoms): 104 to 903 s each on 8 vCPUs (AMD EPYC, Intel Xeon).", "r²SCAN single point, with a search for lower electronic states, in the DFT code, 5 runs (128 to 156 atoms): 30 to 92 s each on one H100.", "r²SCAN single point, with a search for lower electronic states, in the DFT code, 6 runs (128 to 156 atoms): 760 to 1,532 s each on 16 vCPUs (Intel Xeon).", "PBEsol stresses of the perfect crystal, for its lattice, in the DFT code (2 atoms): 10 s on 16 vCPUs (AMD EPYC).", "PBEsol single point, with a search for lower electronic states, in the DFT code, 5 runs (128 to 156 atoms): 21 to 37 s each on one H100.", "RPBE stresses of the perfect crystal, for its lattice, in the DFT code (2 atoms): 8 s on 16 vCPUs (AMD EPYC).", "RPBE single point, with a search for lower electronic states, in the DFT code (128 atoms): 308 s on 16 vCPUs (Intel Xeon).", "RPBE single point, with a search for lower electronic states, in the DFT code, 3 runs (128 to 156 atoms): 17 to 36 s each on one H200.", "PBEsol single point, with a search for lower electronic states, in the DFT code, 2 runs (156 atoms): 23 to 37 s each on one H200.", "RPBE single point, with a search for lower electronic states, in the DFT code, 3 runs (156 atoms): 30 to 37 s each on one H100.", "r²SCAN relaxation (156 atoms): 18 s on one H200.", "r²SCAN relaxation, 6 runs (156 atoms): 14 to 19 s each on one H100.", "r²SCAN single point, with a search for lower electronic states, in the DFT code (156 atoms): 58 s on one H200."]}